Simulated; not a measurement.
{"formula": "KNa2P3O9", "space_group": "P-1", "property": "point defect", "of": {"defect": "Ba on K's site"}, "method": {"name": "r²SCAN supercell at one k-point, searched from several starting structures in PBEsol, corrected for its size, and set against HSE06's band edges", "program": "VASP 6.6.1, with our DFT code for the band edges and the permittivity, and pydefect 0.10.1 for the correction"}, "notes": ["Charges from +1 to −1 were calculated, in a supercell of 90 atoms whose images lie 10.8 Å apart. There, at one mean-value k-point, away from Γ, VASP relaxed eleven defect structures with PBEsol, and then, with r²SCAN, the best at each charge that the defect held. A relaxation stops, often at its first step in the second functional, once it is predicted to gain under 4 meV more in the first or 8 meV in the second, and that gain is counted. One that runs out of steps may have up to 50 meV left. The size correction (after Kumagai and Oba) uses a static permittivity of 5.4 to 6.7 by axis.", "This Ba has its usual valence at a charge of +1, so at −1 the last electrons may be trapped on the host's atoms beside it. Only the nearest neighbours are listed, so longer bonds may be left out. HSE06 often makes so wide a gap too narrow, by a few tenths of an eV or, in the widest, by over 2 eV, so levels may lie further from one edge or both than is given, and one just inside the true gap may be missed. The edges' error also passes into the formation energies of charged states, and of those with a shallow or localised carrier.", "The remaining notes are on the crystal's structure and ground state.", "The gap in r²SCAN is typically 20 to 30% too narrow, by our tests."], "caution": "Some of these results are doubtful; see the notes after them.", "values": {"host_band_gap_eV": 7.16, "stable_charges": [1], "further_charges_may_be_stable": true, "transition_levels": [], "formation_energy_with_fermi_level_at_valence_band_top_eV": {"+1": -3.09}, "formation_energy_with_fermi_level_in_mid_gap_eV": 0.49, "growth_for_these_energies": {"favours_the_defect": "most", "chemical_potentials_from_elements_at_0_K_eV": {"Ba": -5.03, "K": -2.35}, "in_equilibrium_with": ["elemental P", "solid NaPO₃ from the Materials Project", "solid KNaP₂O₆ (structure by analogy)", "solid Ba₂P₂O₇ from the Materials Project", "solid K₂Na₃P₃O₁₀ from the Materials Project"]}}, "structure": {"cell": {"a": 6.728, "b": 6.878, "c": 9.449, "alpha": 86.91, "beta": 70.04, "gamma": 75.55}, "sites": [["K", "2i", 0.1588, 0.4648, 0.1628], ["Na", "2i", 0.2274, 0.9273, 0.8294], ["Na", "2i", 0.2851, 0.2166, 0.4869], ["P", "2i", 0.237, 0.7448, 0.4763], ["P", "2i", 0.2931, 0.9547, 0.1942], ["P", "2i", 0.3746, 0.3877, 0.7811], ["O", "2i", 0.0623, 0.6496, 0.5671], ["O", "2i", 0.1492, 0.8723, 0.3503], ["O", "2i", 0.1576, 0.0042, 0.0963], ["O", "2i", 0.248, 0.2659, 0.7386], ["O", "2i", 0.2583, 0.5785, 0.8697], ["O", "2i", 0.3326, 0.867, 0.548], ["O", "2i", 0.3943, 0.1067, 0.2294], ["O", "2i", 0.4317, 0.5682, 0.3662], ["O", "2i", 0.479, 0.7483, 0.1264]], "relaxed_in": "r²SCAN", "starting_structure": "a measured one from the Crystallography Open Database"}, "ground_state": {"method": "r²SCAN", "program": "our DFT code", "energy_above_hull_meV_per_atom": 1, "magnetic_order": "none"}, "notes_on_the_results": {"notes": ["Aligned by the mean electrostatic potential, HSE06's valence-band top lies 0.84 eV below r²SCAN's, and its conduction-band bottom 0.29 eV above r²SCAN's, whose gap is 6.02 eV with the supercell's settings. Unless it is said below, a deep level stays put while those edges move, so its depth changes by that edge's shift.", "At a charge of +1, it has 9 O at 2.66 to 3.19 Å, where K had 9 O at 2.67 to 3.28 Å. At a charge of −1, it has 9 O at 2.66 to 3.17 Å, where K had 7 O at 2.67 to 3.17 Å, and one O atom has moved 1.1 Å off its site.", "These energies put the crystal 1 meV per atom above its competing phases of other formulas, which is within the functional's error, so it is taken as level with them, which narrows the chemical potentials' range or fixes them.", "At a charge of −1 the extra electrons spread widely from each of the search's usual starting structures that settled in PBEsol, whose conduction band lies too low. So four distorted starting structures were relaxed again at a k-point where that band lies 0.85 eV higher. The lowest structure that kept those electrons localised was relaxed in r²SCAN at the usual k-point, and kept them there too.", "At a charge of −1, but for the move of the conduction-band bottom to HSE06's, electrons are bound hardly more deeply than in the perfect crystal, if at all, and may lie on the host. So that charge isn't counted. Whether a charge more negative than +1 is stable isn't known, since that turns on an energy that this method can't give.", "These numbers aren't settled, and are only for information. With the Fermi level at the valence-band top, the formation energy came out at 2.73 eV at a charge of 0 and 7.43 eV at −1. Counted from the valence-band top, the runs put the level (+1/−1) at 5.26 eV.", "O₂ is taken as no richer than at 1000 K and 1 bar, and all else is at 0 K. With the Fermi level less than 3.09 eV above the valence-band top its energy is below zero, so it would form until it had pushed the Fermi level back."], "on_the_method": {"known_error": "Twenty donors' levels were 0.15 eV from measured ones on average, but the seven deeper than 0.1 eV were 0.4 off and the worst 1.4; formation energies were 0.5 eV off for Schottky and Frenkel pairs, nearly all in halides, and a like calculation of neutral oxygen vacancies was 0.8 eV off."}}, "run_times": {"this_property": ["Our DFT code, r²SCAN single point (30 atoms, 24 k-points): 23 s on 4 vCPUs (AMD EPYC).", "Our DFT code, HSE06 single point with band energies (30 atoms, 18 k-points, bands at 3 k-points): 2.1 min on 16 vCPUs (AMD EPYC).", "Our DFT code, r²SCAN single point with band energies (30 atoms, 60 k-points, bands at 4 k-points): 13 s on 16 vCPUs (AMD EPYC).", "Our DFT code, r²SCAN DFPT Γ-point phonons, permittivity and Born charges with their ground state (30 atoms, 24 k-points, further k-points of its own for the field's response): 87 s on 16 vCPUs (AMD EPYC).", "pydefect, finite-size charge corrections, 11 runs: 2 s each on 4 vCPUs, summing to 22 s.", "Its runs, timed or not, include those on the perfect crystal, and any on an element, but not those behind its hull of competing phases."]}}